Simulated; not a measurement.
{"formula": "RuS", "space_group": "P4/nmm", "property": "band gap", "method": {"name": "HSE06, without phonons or spin–orbit coupling", "program": "dft", "known_error": "In our tests HSE06 closed several narrow gaps, of up to 0.3 eV, and an optical one of 0.75 eV. A zero can also be false where the real crystal has a lower symmetry."}, "notes": ["The calculation keeps the crystal's symmetry, so it could miss a gap that needs orbitals or charges to order, or atoms to pair."], "values": {"band_gap_eV": 0.0}, "structure": {"origin_choice": 2, "cell": {"a": 3.868, "c": 4.793}, "sites": [["Ru", "2a", 0.75, 0.25, 0], ["S", "2c", 0.25, 0.25, 0.2554]], "relaxed_in": "r²SCAN+rVV10", "starting_structure": "a calculated one from the Alexandria database"}, "ground_state": {"method": "r²SCAN+rVV10", "program": "dft", "energy_above_hull_meV_per_atom": 147, "band_gap_eV": 0.0, "magnetic_order": "none"}, "run_times": {"this_property": ["HSE06 single point with band energies (4 atoms, 216 k-points, bands at 5 k-points): 13 s on 16 vCPUs (AMD EPYC).", "HSE06 single point (4 atoms, 216 k-points): 9 s on 16 vCPUs (AMD EPYC).", "Together these used 5.9 vCPU-minutes."]}}